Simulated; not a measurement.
{"formula": "BiAsSe", "space_group": "Pnma", "property": "a calculation that gave no result", "of": {"calculation": "relaxation and ground state"}, "method": {"name": "r²SCAN+rVV10, with the band gap in HSE06", "program": "dft"}, "structure": {"cell": {"a": 8.083, "b": 3.932, "c": 10.391}, "sites": [["Bi", "4c", 0.1378, 0.25, 0.2166], ["As", "4c", 0.1003, 0.25, 0.4897], ["Se", "4c", 0.0986, 0.25, 0.8485]], "relaxed_in": null, "starting_structure": "a calculated one from the Alexandria database"}, "notes_on_the_results": {"notes": ["It was stopped before it finished."]}, "run_times": {"relaxation_and_ground_state": ["HSE06 single point with band energies (12 atoms, 72 k-points, bands at 4 k-points): 3.6 min on 16 vCPUs (Intel Xeon).", "HSE06+SOC single point with band energies, 11 runs (12 atoms, 72 k-points): from 50 min (bands at 2 k-points) to 9.4 h (bands at 14 k-points) on 16 vCPUs (AMD EPYC), summing to 66 h.", "Together these used 1053 vCPU-hours."]}}